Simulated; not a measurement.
{"title": "Diffusion of Ag through orthorhombic MoN, by Mo vacancies", "series": ["Ag in conducting nitrides, on a metal's site", "Guests in orthorhombic MoN, on the Mo site"], "method": "Plane-wave PAW DFT in our DFT code, in a neutral periodic cell of the ideal crystal, of fixed size, at 0 K, with no zero-point energy or spin–orbit coupling. The learned potential PET-OMat-S 1.0 proposed starting structures, and gives none of the values. r²SCAN relaxed them with quicker settings: a 2×2×2 k-mesh, a smearing of 0.2 eV, coarser grids, larger cores for a host's late metals, and plane waves that fade out around 390 eV. r²SCAN's energies are single points at those structures, on a 7×7×6 mesh (interpolated from a coarser one) with that cutoff at 510 eV and a search for lower electronic and magnetic states, and are extrapolated from a smearing of 0.1 eV to none. PBEsol, RPBE and optB86b-vdW gave single points on the coarse mesh, with spin only where r²SCAN has moments and with those structures stretched to each one's own lattice, and take r²SCAN's correction for the mesh. ", "search": "The potential found 20 forms and tried 99 paths between them. r²SCAN then made 20 relaxations, screened the saddles that could matter by single points, and made 18 climbing-image elastic bands, from bent starts. No saddle's vibrations were calculated. The search allows one vacancy, within 4.8 Å of the guest, and at most one host atom on a wrong site, so it leaves out clusters of vacancies. This is diffusion through the perfect lattice, while in a real film grain boundaries are often much faster.", "definitions": "The migration barrier is the highest saddle of the lowest path found on which the guest can travel without end, over the defect's lowest form. The pair has to travel as a whole, so the vacancy must also get round the guest, or leave it and come back. A binding energy is positive where the two attract. The activation energies are the highest saddle over the lone guest on its site, with and without the cost of making the vacancy, and hold at low temperature while few guests are paired. But where a vacancy costs less than the binding energy, most guests on these sites are paired in equilibrium, so the one with equilibrium vacancies counts from the pair, and equals the migration barrier. Clusters aren't allowed for. A guest that prefers another sort of site has to pay that difference too. A removed host atom goes to a reservoir at either of two limits. Each is where the host meets that pure element (body-centred cubic Mo; N₂ gas) or, if that comes first, where the other element's vacancies cost nothing. Each method has its own limits, which are named as in r²SCAN. These are outer bounds, which ignore antisites, the host's other compounds and any that the guest would form. A relaxation volume is by how much the defect would swell the crystal at a fixed shape (which the bulk modulus also assumes), and directions are on the conventional cell's three axes.", "known_errors": "Against measurements, the main method's activation energies with equilibrium vacancies, taken at a pure element's chemical potential or midway between the two and not at these records' narrower limits, were 51% off on average (2.25 eV, and at worst 101% too high, for Mo in MoSi₂) for 10 cases in TiC, ZrC, NbC, NiAl, MoSi₂, TiSi₂, CoSi₂ and TiN, and 9 were too high. That misses our mark for the values. The other functionals erred alike. The cell's size and the search's limits explain a part. The rest, which wasn't tested, is probably that real samples are off stoichiometry, and diffuse by clusters of defects or along boundaries. So diffusion in a real film may be many decades faster. The barrier wasn't checked apart from the other terms. In tests, a final mesh 1.6 times as dense moved 9 barriers by 0.01 eV on average (0.4% of their size, and 0.03 eV at most), and 21 vacancies' formation energies by 0.03 eV on average (1.4% of their size, and 0.13 eV at most). Cells of twice the size moved 14 barriers by 0.09 eV on average (3.0% of their size, and 0.39 eV at most), and 12 vacancies' formation energies by 0.07 eV on average (2.3% of their size, and 0.29 eV at most). VASP in our DFT code's place moved 7 barriers by 0.01 eV on average (0.3% of their size, and 0.02 eV at most), and 4 vacancies' formation energies by 0.01 eV on average (0.3% of their size, and 0.02 eV at most). The search can miss a lower path or form. Of 53 routes that a test searched again, twice as hard and with other potentials, 4 ended with a saddle or a resting form over 0.1 eV lower, and 2 with one that much higher, by up to 23% of the barrier. Binding energies are less sure in proportion. The denser mesh moved 7 of them by 0.03 eV on average (9% of their size, and 0.06 eV at most), and the larger cells moved 10 by 0.04 eV (10%, and 0.14 eV at most).", "doubts": ["Some of these results are doubtful; see the notes after them."], "host": {"name": "orthorhombic MoN", "structure": "MnP type, a distortion of the NiAs stacking, as a model of the hexagonal δ phase, which is unstable at 0 K in r²SCAN", "space_group": "Pnma (62)", "r²SCAN lattice constants, Å": [5.619, 2.854, 5.016], "r²SCAN bulk modulus, GPa": 355, "supercell": "96 sites, at least 10.24 Å from their images", "formation energy, eV per atom": {"r²SCAN": -0.51, "PBEsol": -0.61, "RPBE": -0.22, "optB86b-vdW": -0.59}, "r²SCAN mean Bader charges, e": {"Mo": 1.48, "N": -1.48}, "r²SCAN chemical potentials, in eV from the pure elements'": {"Mo-rich": {"Mo": 0.0, "N": -1.03}, "N-rich": {"Mo": -1.03, "N": 0.0}}}, "values": {"migration barrier, eV": {"r²SCAN": 2.85, "PBEsol": 3.15, "RPBE": 2.84, "optB86b-vdW": 3.01}, "vacancy's formation energy, eV": {"against pure Mo": {"r²SCAN": 1.04, "PBEsol": 1.07, "RPBE": 0.53, "optB86b-vdW": 1.07}, "Mo-rich": {"r²SCAN": 1.04, "PBEsol": 1.07, "RPBE": 0.53, "optB86b-vdW": 1.07}, "N-rich": {"r²SCAN": 0.01, "PBEsol": 0.0, "RPBE": 0.09, "optB86b-vdW": 0.0}}, "activation energy with equilibrium vacancies, eV": {"Mo-rich": {"r²SCAN": 3.31, "PBEsol": 3.82, "RPBE": 2.84, "optB86b-vdW": 3.65}, "N-rich": {"r²SCAN": 2.85, "PBEsol": 3.15, "RPBE": 2.84, "optB86b-vdW": 3.01}}, "binding energy of the lowest pair, eV": {"r²SCAN": 0.57, "PBEsol": 0.4, "RPBE": 0.54, "optB86b-vdW": 0.44}, "activation energy at a fixed concentration of vacancies, eV": {"r²SCAN": 2.28, "PBEsol": 2.75, "RPBE": 2.31, "optB86b-vdW": 2.58}, "r²SCAN binding energy of a pair 4.01 Å apart, partly with the quicker settings, eV": 0.04, "directions": "That barrier is for travel along [0 1 0] or any equivalent. A vacancy that goes further than 4.8 Å from the guest wasn't tried, and might open more directions at that barrier.", "migration barrier within the (1 0 0) plane or any equivalent (an upper bound), eV": {"r²SCAN": 3.12, "PBEsol": 3.23, "RPBE": 2.89, "optB86b-vdW": 3.09}, "migration barrier in all three dimensions (an upper bound), eV": {"r²SCAN": 3.34, "PBEsol": 3.59, "RPBE": 3.25, "optB86b-vdW": 3.46}}, "rates": {"about": "Each is log₁₀ of a rate in s⁻¹, as ν exp(−E/kT) with that functional's energy. ν is 4.3 THz, the frequency in a sine-shaped well of the limiting hop's r²SCAN height, length and mass. That leaves out the entropy and the number of equivalent hops, which can add two or more decades, and an error of 0.1 eV is 0.75 decades at 400 °C.", "one pair's passages over the highest saddle": {"100 °C": {"r²SCAN": -25.9, "PBEsol": -30.0, "RPBE": -25.8, "optB86b-vdW": -28.1}, "400 °C": {"r²SCAN": -8.7, "PBEsol": -11.0, "RPBE": -8.7, "optB86b-vdW": -9.9}, "800 °C": {"r²SCAN": -0.7, "PBEsol": -2.2, "RPBE": -0.7, "optB86b-vdW": -1.5}}}, "the lowest form, in r²SCAN": {"form": "The guest is on a site of Mo, 0.47 Å from its centre. Empty site: Mo (2.2 Å from the guest).", "guest's nearest atoms' distances, Å": {"N": [2.15, 2.17, 2.32, 2.36, 2.61, 2.69], "Mo": [2.71, 2.76]}, "guest's Bader charge, e": 0.59, "guest's Bader volume, Å³": 13.8, "guest's moment, μB": 0.0, "relaxation volume, Å³": 0.2, "atoms around the guest (x y z from it, Å)": "N -1.70 -1.28 0.33; N 1.74 0.36 1.24; N 1.38 -1.22 -1.41; N -1.52 1.76 0.40; N 1.37 1.74 -1.38; N -1.40 0.30 -2.28; Mo 0.02 1.85 1.98; Mo 0.01 -2.73 -0.43; Mo 2.75 0.28 -0.68; Mo -2.78 0.34 -0.67; N 1.47 -2.55 1.12; N -1.32 0.32 2.85; Mo 0.00 3.17 -0.37; Mo 0.02 -1.19 -3.14"}, "the highest saddle, in r²SCAN": {"on a hop in which": "an atom of Mo moves 2.83 Å", "that atom's nearest atoms' distances, Å": {"N": [1.94, 2.01, 2.03, 2.37], "Mo": [2.42]}, "guest's nearest atoms' distances, Å": {"N": [2.22, 2.29, 2.34, 2.37, 2.37, 2.38], "Mo": [2.68, 2.78, 2.86, 2.87]}, "guest's Bader charge, e": 0.56, "guest's Bader volume, Å³": 13.1, "guest's moment, μB": 0.02, "relaxation volume, Å³": 3.8, "atoms around the guest (x y z from it, Å)": "N 1.38 1.38 -1.05; N 1.59 -0.14 1.65; N -1.52 -1.59 0.81; N -1.86 1.28 0.72; N 1.44 -1.64 -0.94; N -1.44 -0.15 -1.90; Mo -0.35 2.12 1.60; Mo 2.77 -0.07 -0.25; Mo -2.84 -0.23 -0.26; Mo 0.01 -1.64 2.35; Mo -0.01 -3.03 0.04; Mo 0.01 1.39 -2.71; Mo 0.01 -1.62 -2.71"}, "path": {"about": "Energies here are r²SCAN's with the quicker settings, over form A, which is the lowest with the final ones. These hops can be repeated without end, and each round advances the guest by 1.43 Å along [0 1 0] on average.", "forms": {"A": {"energy, eV": 0.0, "form": "The guest is on a site of Mo, 0.47 Å from its centre. Empty site: Mo (2.2 Å from the guest)."}, "B": {"energy, eV": 0.43, "form": "The guest is on a site of Mo, 0.29 Å from its centre. Empty site: Mo (2.6 Å from the guest)."}}, "hops": [{"from": "A", "to": "B", "in which": "an atom of Mo moves 2.83 Å", "top, eV": 3.01}, {"from": "B", "to": "B", "in which": "the guest moves 2.25 Å", "top, eV": null, "note": "Its top wasn't converged in DFT, but was judged to lie below the highest."}, {"from": "B", "to": "A", "in which": "an atom of Mo moves 2.83 Å", "top, eV": 3.01}, {"from": "A", "to": "A", "in which": "the guest moves 1.71 Å", "top, eV": 0.13}]}, "notes_on_the_results": {"doubts": ["With the quicker settings the perfect supercell distorts by itself, and gains 0.07 eV. Its defects may distort it differently, so their energies are uncertain by about that much.", "The final run for the highest saddle fell 0.17 eV into another electronic or magnetic state, and the atoms weren't relaxed again.", "The final run for another saddle fell 0.08 eV into another electronic or magnetic state, and the atoms weren't relaxed again."]}, "run_times": ["r²SCAN relaxation of the perfect supercell, in our DFT code (96 atoms): 48 s on 16 vCPUs (AMD EPYC).", "r²SCAN single points at the full cutoff, on the fine mesh with a search for lower electronic states, and on the coarse mesh, in our DFT code, 12 runs (95 to 96 atoms): 509 to 1,316 s each on 16 vCPUs (AMD EPYC, Intel Xeon).", "single points in PBEsol, RPBE, optB86b-vdW, in our DFT code, 4 runs (95 to 96 atoms): 63 to 7,459 s each on 8 vCPUs (AMD EPYC).", "relaxations of a reference crystal or molecule in each functional, in our DFT code, 8 runs (1 to 8 atoms): 6 to 66 s each on 8 vCPUs (AMD EPYC).", "a search for forms and paths with the learned potential PET-OMat-S 1.0, which only proposes structures (95 atoms): 682 s on 8 vCPUs (AMD EPYC).", "a stretch of the search for the lowest path, which is many r²SCAN relaxations and elastic bands, in our DFT code, 2 runs (95 atoms): 2,351 to 2,730 s each on 16 vCPUs (AMD EPYC).", "single points in HSE06, in our DFT code (95 atoms): 117 s on one H100.", "a search for single sites' forms with the learned potential PET-OMat-S 1.0, which only proposes structures, 2 runs (95 to 96 atoms): 56 to 493 s each on 4 vCPUs (AMD EPYC, Intel Xeon).", "r²SCAN relaxations of one site, in our DFT code, 2 runs (95 to 96 atoms): 68 to 75 s each on 8 vCPUs (AMD EPYC)."]}